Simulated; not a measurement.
{"formula": "Pd5Al3", "space_group": "Pbam", "property": "vacancy", "of": {"defect": "Pd vacancy", "site": ["Pd", "4g", 0.096, 0.2673, 0], "charge": 0}, "method": {"name": "r²SCAN supercell, relaxed in a fixed cell", "program": "dft", "known_error": "In 25 pure metals the vacancy's energy was 0.3 eV from the measured one on average and up to 1.1 eV off; no alloy or metallic compound was checked, and of magnetic compounds only two oxides, whose O vacancies were 0.3 and 0.9 eV too high."}, "notes": ["It is in a supercell of 64 atoms that repeats every 9.7 Å.", "In the compound the chemical potential of Pd is at most its element's, and wherever it is lower, the vacancy costs less by as much.", "An element's sites are numbered in the order in which the structure lists them."], "caution": "The crystal's structure or ground state is in some doubt; see the notes after the results.", "structure": {"cell": {"a": 5.376, "b": 10.51, "c": 4.045}, "sites": [["Pd", "2a", 0, 0, 0], ["Pd", "4g", 0.096, 0.2673, 0], ["Pd", "4h", 0.187, 0.6061, 0.5], ["Al", "2c", 0, 0.5, 0], ["Al", "4h", 0.1641, 0.8581, 0.5]], "relaxed_in": "r²SCAN", "starting_structure": "a calculated one from the Materials Project"}, "values": {"formation_energy_with_its_atom_put_in_its_element_eV": 1.72, "the_same_with_no_atom_moved_eV": 1.88, "element_as": "fcc Pd (space group Fm-3m, ferromagnetic in r²SCAN, unlike the real metal; the moments lower it by about 10 meV per atom)", "change_of_net_moment_muB": 0.0}, "ground_state": {"method": "r²SCAN", "program": "dft", "energy_above_hull_meV_per_atom": 0, "magnetic_order": "none"}, "notes_on_the_results": {"notes": ["Of the sites that DFT relaxed, the cheapest is Pd2.", "Relaxing moves the nearest atoms: 5 Al by 0.04 Å inwards on average; 7 Pd by up to 0.16 Å inwards.", "A learned potential (PET-OMat) gave DFT its first guesses, and found no other low minimum by pushing the atoms around this vacancy. Also relaxed: Pd1, 0.06 eV higher (its largest move is Pd's 0.10 Å); Pd3, 0.16 eV higher (its largest move is Al's 0.17 Å).", "The remaining notes are on the crystal's structure and ground state.", "Learned potentials relaxed some other structures of this formula and put them higher, and DFT didn't calculate them, so one may still be lower."]}, "run_times": {"this_property": ["The learned potential PET-OMat, relaxations of a supercell with a vacancy (63 atoms, 3 defect positions): 23 s on 16 vCPUs (Intel Xeon).", "r²SCAN relaxation in a fixed cell, 4 runs (16 k-points): from 2.0 min (63 atoms, 3 steps) to 4.0 min (64 atoms, 4 steps) on 16 vCPUs, summing to 13 min.", "r²SCAN single point, 12 runs: from 22 s (16 atoms, 720 k-points) to 6.5 min (63 atoms, 16 k-points, spin-polarised) on 16 vCPUs, summing to 28 min.", "r²SCAN single point (16 atoms, 64 k-points): 11 s on 4 vCPUs (Intel Xeon).", "Together these used 11 vCPU-hours.", "Its runs, timed or not, include those on the perfect crystal, but not any shared ones behind its element's energy."]}}